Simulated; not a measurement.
{"material": "Al0.67Sc0.33N with Be on 12.5% of the cation sites and compensating vacancies on 4.17% of the N sites, stress-free", "series": ["Wurtzites with 6 Be on cation sites and 2 anion vacancies, in a cell of 48 formula units, stress-free: the host changes", "Al0.67Sc0.33N with 6 X on cation sites and 2 anion vacancies, in a cell of 48 formula units, stress-free: the element X changes", "Al0.67Sc0.33N with 3n Be on cation sites and n anion vacancies, in a cell of 48 formula units, stress-free: the number n changes"], "method": "Plane-wave PAW DFT in our DFT code, with static nuclei, in a neutral periodic cell of 48 formula units, Al26Sc16Be6N46. Structures were searched with the learned potential PET-MAD, which also proposed the steps, and relaxed on r²SCAN+rVV10's forces at the k-point (¼, ¼, ¼). Values in r²SCAN, PBEsol and LDA are each relaxed again in that functional, on its own lattice, and HSE06's are single points on the r²SCAN+rVV10 structures. Energies, gaps and charges are taken on four k-points that include Γ, after a search for lower electronic states, which also tries spin in the main method, and in the others if the gap is narrow. A gap is between the last filled and the first empty level there, a defect's included. The smooth cutoff is centred at 570 eV, or 510 eV in HSE06. The cell's size and c/a are free, and it keeps its hexagonal shape. The cations are in one fixed quasi-random arrangement. Coordinations are Hoppe's effective ones, with their weighted bond lengths. The dopants' and vacancies' sites aren't searched again in the reversed state, so it can differ in energy. Uniform reversal is a climbing elastic band on which the columns of atoms along c are held in step. The atoms are otherwise free. A barrier is its top over the starting state. That top wasn't tested for a second unstable direction, so a lower way may lie beside it. The polarisation is half the charge that a reversal moves along c, by Berry phases. Those phases, and the images' and the reversed state's energies, are at (¼, ¼, ¼). The steepest slope is the field along c at which the band's own path would run downhill throughout. Nothing is relaxed in a field, so it only estimates the intrinsic coercive field. Real films switch by nuclei and moving walls, at lower fields. The free path holds no atoms, and its barrier depends on the cell's size. It was searched with PET-MAD, on which its way between the saddles rests. The other methods have only the saddle that is highest in the main one.", "known_errors": ["The checks against measurements give mean differences, for r²SCAN+rVV10 unless another method is named. Our marks were set beforehand. A value's is in brackets, and changes between compositions or stresses have to be within 50% of their size, with 80% going the right way.", "The polarisation, against the remanent one of AlScN, AlBN, AlYN, AlGdN, GaScN and ZnMgO films: 7% off on 15 values (mark 10%); the changes are 37% off; 6 of 6 go the right way. This met our marks.", "The steepest slope of a uniform reversal's energy against its polarisation, in stress-free cells, against alloy films' coercive fields: 4.0 times as large on 9 values (mark 50%). This missed our marks. In clamped AlScN it's 6 times. Films switch by nuclei and moving walls.", "That slope's relative changes, against those of coercive fields: the changes are 39% off; 12 of 14 go the right way. This met our marks.", "Barriers have no measured values. Other dopants weren't checked, nor the effects of vacancies.", "VASP's r²SCAN+rVV10 differs by 1% on 6 barriers (of 228 meV per formula unit on average).", "In undoped crystals, on 24 barriers (of 409 meV per formula unit on average), the differences from the RPA are 3% for r²SCAN+rVV10, 4% for r²SCAN, 8% for PBEsol, 4% for LDA and 2% for HSE06.", "The free path is searched twice, the second time harder, and the lower sound one is kept. ", "Our DFT code warns that the Berry phases' mesh is coarse, but 2×2×4 k-points changed 7 polarisations by 0.2% at most.", "Another quasi-random arrangement of the dopants changed 12 uniform barriers by 4% on average, and 19 meV per formula unit at most."], "starting_state": {"r²SCAN+rVV10": {"a_A": 3.272, "c_A": 4.854, "c_over_a": 1.484, "mean_u": 0.4147, "least_and_most_buckling_of_a_column_A": [-0.07, 0.68], "volume_per_cation_site_A3": 22.5, "by_element": {"Al": {"coordination": 3.9, "bond_A": 1.896, "bader_charge_e": 2.49}, "Sc": {"coordination": 4.0, "bond_A": 2.086, "bader_charge_e": 1.88}, "Be": {"coordination": 3.1, "bond_A": 1.731, "bader_charge_e": 1.72}, "N": {"coordination": 3.6, "bond_A": 1.906, "bader_charge_e": -2.29}}}, "gap_eV": {"r²SCAN+rVV10": 1.78, "HSE06": 2.48}}, "uniform_reversal": {"by the layered hexagonal structure": {"motion": "Each buckled layer flattens, and buckles the other way.", "barrier_meV_per_formula_unit": {"r²SCAN+rVV10": 116.6, "r²SCAN": 124.8, "PBEsol": 84.5, "LDA": 80.1, "HSE06": 118.6}, "polarisation_uC_per_cm2": {"r²SCAN+rVV10": 95.2, "r²SCAN": 96.1, "PBEsol": 92.3, "LDA": 91.8}, "steepest_slope_as_a_field_there_and_back_MV_per_cm": {"r²SCAN+rVV10": [13.6, 13.0], "r²SCAN": [14.5, 14.1], "PBEsol": [9.8, 9.4], "LDA": [9.3, 8.8]}, "reversed_state's_energy_meV_per_formula_unit": {"r²SCAN+rVV10": 36.2, "r²SCAN": 36.4, "PBEsol": 32.9, "LDA": 34.5}, "r²SCAN+rVV10": {"anions'_mean_travel_against_the_cations_A": 0.933, "effective_charge_of_an_anion_over_that_travel_e": -2.99, "images": {"charge_switched_uC_per_cm2": [0.0, 7.2, 16.8, 30.3, 49.5, 74.9, 103.6, 131.2, 151.9, 166.4, 176.6, 184.3, 190.4], "energy_meV_per_formula_unit": [0.0, 5.7, 21.9, 47.7, 79.3, 106.4, 115.9, 108.1, 91.7, 71.8, 53.6, 40.7, 36.2], "largest_force_left_eV_per_A": 0.07}}, "top": {"r²SCAN+rVV10": {"a_A": 3.399, "c_A": 4.311, "c_over_a": 1.268, "mean_u": 0.5184, "least_and_most_buckling_of_a_column_A": [-0.34, -0.03], "volume_per_cation_site_A3": 21.57, "by_element": {"Al": {"coordination": 4.3, "bond_A": 1.948, "bader_charge_e": 2.5}, "Sc": {"coordination": 4.6, "bond_A": 2.098, "bader_charge_e": 1.86}, "Be": {"coordination": 3.1, "bond_A": 1.811, "bader_charge_e": 1.73}, "N": {"coordination": 4.2, "bond_A": 1.968, "bader_charge_e": -2.29}}}, "gap_eV": {"r²SCAN+rVV10": 0.93, "HSE06": 1.55}}}}, "lowest_free_path_found": {"search": "PET-MAD relaxed 10 paths, towards 1 reversed state. The one that was kept, by its r²SCAN+rVV10 top, began as the route by the layered hexagonal structure, taken by single columns. It has 15 high summits in PET-MAD, of which r²SCAN+rVV10 refined 1.", "barrier_meV_per_formula_unit": {"r²SCAN+rVV10": 43.9, "r²SCAN": 43.0, "PBEsol": 41.0, "LDA": 41.3, "HSE06": 42.8}, "r²SCAN+rVV10": {"barrier_eV_per_cell": 2.11, "barrier_over_the_lowest_uniform_one": 0.38, "columns_at_the_top": {"under a fifth of the way": 11, "on their way": 1, "over four fifths of the way": 12}}, "top": {"r²SCAN+rVV10": {"a_A": 3.276, "c_A": 4.859, "c_over_a": 1.483, "mean_u": 0.5049, "least_and_most_buckling_of_a_column_A": [-0.61, 0.68], "volume_per_cation_site_A3": 22.59, "by_element": {"Al": {"coordination": 3.9, "bond_A": 1.894, "bader_charge_e": 2.49}, "Sc": {"coordination": 4.0, "bond_A": 2.091, "bader_charge_e": 1.88}, "Be": {"coordination": 3.0, "bond_A": 1.739, "bader_charge_e": 1.72}, "N": {"coordination": 3.6, "bond_A": 1.905, "bader_charge_e": -2.29}}}, "gap_eV": {"r²SCAN+rVV10": 1.42, "HSE06": 2.09}}}, "changes": {"from": "AlN with Sc on 33.3% of the cation sites, stress-free", "the barrier to uniform reversal by the layered hexagonal structure, in meV per formula unit": {"r²SCAN+rVV10": 34.8, "r²SCAN": 33.6, "PBEsol": 31.8, "LDA": 34.1, "HSE06": 38.3, "methods_agree_on_the_sign": "yes"}, "the barrier on the lowest free path found, in meV per formula unit": {"r²SCAN+rVV10": -16.1, "r²SCAN": -15.1, "HSE06": -14.1, "methods_agree_on_the_sign": "yes"}, "the polarisation that reverses by the layered hexagonal structure, in μC/cm²": {"r²SCAN+rVV10": -15.3, "r²SCAN": -15.2, "PBEsol": -16.1, "LDA": -16.8, "methods_agree_on_the_sign": "yes"}}, "r²SCAN+rVV10_structure_at_the_top_by_the_layered_hexagonal_structure": {"cell_A": [[10.198, 0.0, 0.0], [0.0, 11.776, 0.0], [0.0, 0.0, 8.622]], "fractional_positions": {"Al": "0.0025 0.0145 0.9742; 0.1610 0.2531 0.9754; 0.0012 0.1659 0.2342; 0.0006 0.0093 0.4791; 0.0001 0.1750 0.7175; 0.1594 0.9219 0.2312; 0.9892 0.5040 0.4570; 0.9839 0.7017 0.7325; 0.1628 0.9246 0.7193; 0.3287 0.1715 0.2329; 0.5074 0.4144 0.2254; 0.5068 0.2477 0.4711; 0.3350 0.4929 0.9725; 0.4823 0.7574 0.9789; 0.5089 0.9183 0.2224; 0.5077 0.7494 0.4742; 0.5112 0.9134 0.7297; 0.8374 0.2471 0.9662; 0.6747 0.1629 0.2393; 0.6745 0.9939 0.4745; 0.8385 0.2485 0.4835; 0.6720 0.1627 0.7137; 0.8466 0.9180 0.2459; 0.6763 0.4961 0.4939; 0.6803 0.6685 0.7017; 0.8367 0.9221 0.7102", "Sc": "0.1598 0.4125 0.2348; 0.9950 0.4937 0.9556; 0.1584 0.7582 0.9782; 0.1452 0.7474 0.4698; 0.3319 0.0037 0.9780; 0.5065 0.2490 0.9847; 0.3388 0.9988 0.4735; 0.3274 0.1738 0.7163; 0.5101 0.4173 0.7314; 0.3343 0.6636 0.2241; 0.3328 0.4883 0.4808; 0.3325 0.6663 0.7267; 0.6791 0.0024 0.9792; 0.8290 0.4125 0.2272; 0.8276 0.7647 0.9895; 0.6818 0.6629 0.2551", "Be": "0.1475 0.2564 0.4775; 0.1931 0.3927 0.7116; 0.9934 0.6662 0.1859; 0.8014 0.3939 0.7145; 0.6730 0.4603 0.9552; 0.8479 0.7496 0.4673", "N": "0.0016 0.0064 0.2395; 0.1616 0.2408 0.2228; 0.0044 0.1722 0.4858; 0.1443 0.4115 0.4880; 0.9995 0.0072 0.7255; 0.1544 0.2600 0.7408; 0.9980 0.1724 0.9778; 0.1697 0.4174 0.9739; 0.9920 0.5240 0.2463; 0.1499 0.7525 0.2283; 0.9734 0.6515 0.5346; 0.1558 0.9231 0.4780; 0.1551 0.7640 0.7320; 0.9887 0.6645 0.9612; 0.1540 0.9301 0.9858; 0.3396 0.9966 0.2320; 0.5064 0.2477 0.2391; 0.3324 0.1796 0.4722; 0.5188 0.4111 0.4800; 0.3376 0.9887 0.7289; 0.5147 0.2429 0.7273; 0.3240 0.1756 0.9897; 0.5110 0.4264 0.9833; 0.3433 0.4887 0.2298; 0.5142 0.7560 0.2091; 0.3451 0.6736 0.4827; 0.5179 0.9045 0.4860; 0.3217 0.4879 0.7336; 0.5239 0.7453 0.7589; 0.3357 0.6610 0.9809; 0.5060 0.9113 0.9795; 0.6727 0.9961 0.2415; 0.8371 0.2387 0.2403; 0.6707 0.1607 0.4772; 0.8359 0.4139 0.4939; 0.6729 0.0001 0.7225; 0.8286 0.2491 0.7217; 0.6826 0.1698 0.9877; 0.8235 0.4061 0.9656; 0.6603 0.4974 0.2298; 0.8543 0.7526 0.2333; 0.6682 0.6656 0.4877; 0.8421 0.9122 0.4793; 0.6890 0.5080 0.7335; 0.8177 0.7656 0.7443; 0.8552 0.9270 0.9895"}}, "run_times": ["one route's r²SCAN+rVV10 relaxations and elastic bands in our DFT code, with starts and steps from PET-MAD (94 atoms): 671 s on 8 vCPUs (Intel Xeon).", "a search for paths with PET-MAD, and its r²SCAN+rVV10 saddles in our DFT code, 2 runs (94 atoms): 2,063 to 3,807 s each on 16 vCPUs (Intel Xeon).", "r²SCAN+rVV10 single points in our DFT code, with a search for lower electronic states and Bader charges (94 atoms): 921 s on 8 vCPUs (Intel Xeon).", "the phases, bands and saddle relaxed again in r²SCAN, in our DFT code, with steps from PET-MAD (94 atoms): 1,597 s on 8 vCPUs (Intel Xeon).", "r²SCAN single points in our DFT code, with a search for lower electronic states (94 atoms): 390 s on 8 vCPUs (Intel Xeon).", "the phases, bands and saddle relaxed again in PBEsol, in our DFT code, with steps from PET-MAD (94 atoms): 662 s on 8 vCPUs (AMD EPYC).", "PBEsol single points in our DFT code, with a search for lower electronic states (94 atoms): 560 s on 8 vCPUs (Intel Xeon).", "the phases, bands and saddle relaxed again in LDA, in our DFT code, with steps from PET-MAD (94 atoms): 1,039 s on 8 vCPUs (Intel Xeon).", "LDA single points in our DFT code, with a search for lower electronic states (94 atoms): 295 s on 8 vCPUs (Intel Xeon).", "HSE06 single points in our DFT code, with a search for lower electronic states (94 atoms): 2,430 s on 16 vCPUs (AMD EPYC).", "r²SCAN+rVV10 single points in our DFT code, with a search for lower electronic states and Berry phases (94 atoms): 672 s on 8 vCPUs (Intel Xeon).", "r²SCAN single points in our DFT code, with a search for lower electronic states and Berry phases (94 atoms): 487 s on 8 vCPUs (AMD EPYC).", "PBEsol single points in our DFT code, with a search for lower electronic states and Berry phases (94 atoms): 69 s on 8 vCPUs (AMD EPYC).", "LDA single points in our DFT code, with a search for lower electronic states and Berry phases (94 atoms): 58 s on 8 vCPUs (AMD EPYC)."]}